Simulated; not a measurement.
{"title": "The resistivity that dilute Br adds to Cu", "method": "Plane-wave PAW DFT in our DFT code, at 570 eV with a Fermi–Dirac smearing of 0.1 eV. In a small cell of 64 sites, r²SCAN relaxed each defect from one or more shaken starts with no symmetry, and the lowest end was searched for lower electronic and magnetic states in each functional but LAK, which is run without spin, and only where r²SCAN finds no moment. A moment that gains under 0.01 eV is dropped. That form, and up to two within 0.2 eV of it, were then relaxed with their symmetry held in a large cell of 216 sites at the crystal's own lattice, which chose between them. The resistivity is that of a lone defect in the infinite metal, to all orders in the large cell's self-consistent potential (on 4×4×4 k-points), and is averaged over its equivalent sites and orientations. One at.% is one defect for each 100 of the crystal's atoms. PBEsol, RPBE and LAK take the same structure, scaled to their own volume of the crystal. It's the cold, dilute limit, with no phonons, clusters or Kondo effect, and with no spin–orbit coupling unless that is named.", "our tests": "In our r²SCAN tests on about ten symmetric defects in six good metals, a denser mesh or a smearing of 0.04 eV changed the resistivity by at most 2%, and a cell of half the size by at most 4% (or 5% for one very weak scatterer). On 28 impurities' places, about twice as many fresh starts of the same kinds found nothing lower by more than about 0.01 eV, but other kinds of start often did. The functionals' spread is no bound on the error. Where H, B, C, N, O, F, P, S, Cl or Ar stands for a host atom, it was also searched from farther off that site. That found a lower form or pair at about one site in five, as their records say. Other guests had that search only in a few roomy hosts. About 600 of the searched sites also had a wider search in VASP, which led to a still lower form or pair at about 4% of them, so some of the rest probably have one too.", "lab check": "This method passed its lab check on elemental metals. The main method differed from the measured residual resistivities of 67 solutes and vacancies, in 12 elemental metals, by 30% on average, where our limit for passing is 35%. The 6 vacancies were off by a factor of 1.6 on average (5 too high), and the 12 solutes in cobalt by a factor of 1.6 on average (11 too low). The worst was a magnetic solute, too low by a factor of 4.9 in r²SCAN, but within a quarter in three other functionals. The main method differed from 6 less certain values, among them Ru's only two, by a factor of 2.3 on average. We found no measurement for Rh, Ir or a compound.", "host": {"formula": "Cu", "structure": "fcc", "space group": "Fm-3m (225)", "a, b and c in r²SCAN, Å": [3.576, 3.576, 3.576]}, "defects": [{"defect": "Br on the Cu site", "the added resistivity in the dilute limit, in µΩ·cm per at.%, as a mean over directions": {"r²SCAN": 9.44, "PBEsol": 9.49, "RPBE": 9.32, "LAK": 9.43}, "the methods' range, as % of their mean": 2, "that resistivity from the small cell, in r²SCAN": {"relaxed": 9.43, "with the host's atoms left on their sites": 9.8}, "the relaxed defect, in r²SCAN": {"nearest atoms' distances from it, Å (and those of their sites in the perfect crystal)": ["12 Cu at 2.64 (2.53)"], "largest move of a host atom, Å": 0.11, "swelling of the crystal at a fixed number of sites, Å³, from the stress": 12.4, "Bader charge, e": -0.46}, "search": {"starts": 1}}], "series": ["The resistivity of Br in place of an atom in conductors for wiring", "The resistivity of foreign atoms on the Cu site of Cu"], "structures, in r²SCAN": {"crystal": {"primitive vectors, Å": [[0.0, 1.7879, 1.7879], [1.7879, 0.0, 1.7879], [1.7879, 1.7879, 0.0]], "atoms, Å": ["Cu 0 0 0"], "supercell, in primitive vectors": [[6, 0, 0], [0, 6, 0], [0, 0, 6]]}, "Br on the Cu site": {"place in the crystal, Å": [0.0, 0.0, 0.0], "nearest atoms, from there": ["Br 0 0 0", "Cu 1.867 1.867 0", "Cu -1.867 -1.867 0", "Cu 1.867 0 1.867", "Cu 0 -1.867 1.867", "Cu -1.867 0 -1.867", "Cu 0 1.867 -1.867", "Cu 0 1.867 1.867", "Cu -1.867 0 1.867", "Cu -1.867 1.867 0", "Cu 0 -1.867 -1.867", "Cu 1.867 0 -1.867", "Cu 1.867 -1.867 0", "Cu 0 0 3.6", "Cu 0 3.6 0", "Cu -3.6 0 0", "Cu 3.6 0 0", "Cu 0 -3.6 0", "Cu 0 0 -3.6"]}}, "run_times": ["r²SCAN relaxation of the perfect crystal in our DFT code (1 atoms): 4 s on 8 vCPUs (AMD EPYC).", "r²SCAN relaxations from several starts, without symmetry, in our DFT code (64 atoms): 461 s on 16 vCPUs (AMD EPYC).", "r²SCAN search for lower electronic states in our DFT code (64 atoms): 562 s on 16 vCPUs (Intel Xeon).", "PBEsol stresses of the perfect crystal, for its volume, in our DFT code (1 atoms): 5 s on 8 vCPUs (AMD EPYC).", "PBEsol search for lower electronic states in our DFT code (64 atoms): 168 s on 16 vCPUs (Intel Xeon 6975P-C).", "RPBE stresses of the perfect crystal, for its volume, in our DFT code (1 atoms): 6 s on 8 vCPUs (AMD EPYC).", "RPBE search for lower electronic states in our DFT code (64 atoms): 170 s on 16 vCPUs (AMD EPYC).", "r²SCAN relaxation in our DFT code (216 atoms): 141 s on 16 vCPUs (Intel Xeon).", "r²SCAN residual resistivity in our DFT code, 3 runs (64 to 216 atoms): 25 to 719 s each on 16 vCPUs (AMD EPYC, Intel Xeon).", "PBEsol residual resistivity in our DFT code (216 atoms): 503 s on 16 vCPUs (Intel Xeon Platinum 8488C).", "RPBE residual resistivity in our DFT code (216 atoms): 601 s on 16 vCPUs (Intel Xeon).", "LAK stresses of the perfect crystal, for its volume, in our DFT code (1 atoms): 6 s on 8 vCPUs (AMD EPYC).", "LAK residual resistivity in our DFT code (216 atoms): 905 s on 16 vCPUs (Intel Xeon).", "r²SCAN single point on the perfect supercell in our DFT code, 2 runs (64 to 216 atoms): 12 to 35 s each on 16 vCPUs (AMD EPYC).", "PBEsol single point on the perfect supercell in our DFT code (216 atoms): 30 s on 16 vCPUs (AMD EPYC).", "RPBE single point on the perfect supercell in our DFT code (216 atoms): 32 s on 16 vCPUs (AMD EPYC).", "r²SCAN stresses of the perfect crystal, for its volume, in our DFT code (1 atoms): 7 s on 8 vCPUs (AMD EPYC)."]}